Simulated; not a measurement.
{"formula": "C5H5N5O2", "space_group": "P-1", "property": "orbital make-up of the electronic states", "method": {"name": "r²SCAN+rVV10, with Löwdin's projections of the states", "program": "our DFT code", "known_error": "In our tests on 61 crystals, our DFT code and VASP agreed within 0.05 eV on a centre and 1 point on a share nine times in ten, but another choice of orbitals often changes a share by 10 to 60% of itself, and typically moves a centre by 0.1 eV, or by 0.3 for an early metal's d and 0.7 for a metal's p."}, "notes": ["Our DFT code projects the states on free atoms' orbitals, made orthogonal by Löwdin's method, and our own script averages over energy, so counts and shares are approximate.", "A shell's centre is the mean energy of the middle 80% of its filled states, over all its element's atoms, and its marks are the means around their 10% and 90% points. Its count includes its share of the bonds, so a formally empty shell has one too.", "Energies are from the valence-band top, and states are counted down to −12 eV. A shell may have gaps between its marks, so its centre is a mean and needn't be a level. Weight in a distant band can pull a mark far out, and the centre too.", "The shares of the highest filled and the lowest empty state are means over any states that are degenerate with them. Those within 0.3 eV can differ, since a flatter band nearby can outweigh that state.", "The rest of the states lies in shells that aren't named, such as most elements' outer s, or in no orbital, as between the atoms."], "caution": "Some of these results are doubtful; see the notes after them.", "values": {"filled_shells": {"C 2p": {"electrons_per_atom": 2.6, "centre_eV": -5.93, "lower_mark_eV": -10.2, "upper_mark_eV": -1.4}, "H 1s": {"electrons_per_atom": 0.6, "centre_eV": -6.4, "lower_mark_eV": -9.8, "upper_mark_eV": -4.0}, "O 2p": {"electrons_per_atom": 4.4, "centre_eV": -3.82, "lower_mark_eV": -8.7, "upper_mark_eV": -1.7}, "N 2p": {"electrons_per_atom": 2.8, "centre_eV": -6.2, "lower_mark_eV": -9.3, "upper_mark_eV": -1.7}}, "shares_within_0.3_eV_of_the_valence_band_top_percent": {"C 2p": 48, "N 2p": 39, "O 2p": 10, "H 1s": 1, "the rest": 1}, "shares_within_0.3_eV_of_the_conduction_band_bottom_percent": {"N 2p": 42, "O 2p": 34, "C 2p": 20, "the rest": 3}, "shares_of_the_highest_filled_state_percent": {"C 2p": 48, "N 2p": 41, "O 2p": 9, "H 1s": 1, "the rest": 1}, "shares_of_the_lowest_empty_state_percent": {"N 2p": 42, "O 2p": 36, "C 2p": 18, "H 1s": 1, "the rest": 3}}, "structure": {"cell": {"a": 6.8, "b": 9.769, "c": 11.284, "alpha": 89.65, "beta": 71.18, "gamma": 69.4}, "sites": [["C", "2i", 0.201, 0.3376, 0.0712], ["C", "2i", 0.2334, 0.8336, 0.3461], ["C", "2i", 0.2257, 0.1235, 0.9285], ["C", "2i", 0.238, 0.6205, 0.482], ["C", "2i", 0.2358, 0.0829, 0.116], ["C", "2i", 0.2567, 0.9756, 0.9449], ["C", "2i", 0.2632, 0.474, 0.4539], ["C", "2i", 0.2668, 0.58, 0.2871], ["C", "2i", 0.2695, 0.3614, 0.534], ["C", "2i", 0.2789, 0.8612, 0.859], ["H", "2i", 0.0427, 0.4193, 0.0725], ["H", "2i", 0.0739, 0.9158, 0.4037], ["H", "2i", 0.2143, 0.3434, 0.1645], ["H", "2i", 0.2307, 0.1046, 0.211], ["H", "2i", 0.2521, 0.8391, 0.2468], ["H", "2i", 0.2452, 0.3732, 0.6338], ["H", "2i", 0.2667, 0.8717, 0.7657], ["H", "2i", 0.2741, 0.6013, 0.192], ["H", "2i", 0.3372, 0.3584, 0.0012], ["H", "2i", 0.3677, 0.8539, 0.3659], ["O", "2i", 0.185, 0.8249, 0.6018], ["O", "2i", 0.1873, 0.3271, 0.8264], ["O", "2i", 0.2109, 0.6195, 0.6859], ["O", "2i", 0.2177, 0.1226, 0.7308], ["N", "2i", 0.2098, 0.692, 0.5947], ["N", "2i", 0.2092, 0.1947, 0.8241], ["N", "2i", 0.2135, 0.1896, 0.0405], ["N", "2i", 0.242, 0.6858, 0.3721], ["N", "2i", 0.2624, 0.9538, 0.0634], ["N", "2i", 0.2802, 0.4524, 0.3313], ["N", "2i", 0.2917, 0.2338, 0.4847], ["N", "2i", 0.2956, 0.7344, 0.9011], ["N", "2i", 0.3098, 0.6259, 0.9396], ["N", "2i", 0.3113, 0.1247, 0.4401]], "relaxed_in": "r²SCAN+rVV10", "starting_structure": "a measured one from the Crystallography Open Database"}, "ground_state": {"method": "r²SCAN+rVV10", "program": "our DFT code", "energy_above_hull_meV_per_atom": 483, "magnetic_order": "none"}, "notes_on_the_results": {"notes": ["What a shell has below the lowest energy that is counted, as in the 2s bands of N, O and F, is left out, so its count can be short. That limit may run through a band here, so the marks and centres of C 2p may depend on it.", "The remaining notes are on the crystal's structure and ground state.", "Its volume ends 7% smaller than in the measured structure from which it began. The calculation leaves out thermal and zero-point expansion.", "In our tests on crystals of molecules, so narrow a gap in r²SCAN+rVV10 was typically 25 to 40% narrower than HSE06's, which may itself be too narrow."]}, "run_times": {"this_property": ["Our DFT code, r²SCAN+rVV10 single point with density of states (68 atoms, 36 k-points, 324-point k-mesh for the density of states): 6.2 min on 16 vCPUs (Intel Xeon)."]}}